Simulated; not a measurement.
{"formula": "CdGa2Cl4", "space_group": "Pbam", "property": "spin–orbit splittings at the band edges", "method": {"name": "r²SCAN with spin–orbit coupling", "program": "dft", "known_error": "In our tests on 11 semiconductors with no atom heavier than tellurium, r²SCAN's split-off energies were typically 5% under the measured ones (in Carrier and Wei, arXiv:cond-mat/0403409), while its gaps are usually too narrow, and its spin splittings have had only one test against measurement (Sakano et al., arXiv:1205.3005)."}, "notes": ["The bands, and so the gap, were made self-consistent with spin–orbit coupling, with no atom moved.", "The crystal has an inversion, which with time reversal keeps every level twofold, so no band's spins are split.", "Coordinates of k are in the reciprocal axes of the conventional cell.", "The remaining notes are on the crystal's structure and ground state.", "The gap of a halide in r²SCAN+rVV10 is typically 25 to 35% too narrow, by our tests."], "values": {"r²SCAN_gap_without_the_coupling_eV": 2.92, "r²SCAN_gap_with_the_coupling_eV": 2.91, "valence_top_at": "Γ", "conduction_bottom_at": "near k = (0.06, 0.01, 0.5)", "valence_spin_splitting_meV": 0, "valence_spin_splitting_coefficient_α_eV_Å": 0, "conduction_spin_splitting_meV": 0, "conduction_spin_splitting_coefficient_α_eV_Å": 0}, "structure": {"cell": {"a": 8.288, "b": 11.5, "c": 3.913}, "sites": [["Cd", "2a", 0, 0, 0], ["Ga", "4h", 0.1118, 0.3127, 0.5], ["Cl", "4g", 0.1444, 0.8004, 0], ["Cl", "4h", 0.1876, 0.0778, 0.5]], "relaxed_in": "r²SCAN+rVV10", "starting_structure": "a calculated one from the Alexandria database"}, "ground_state": {"method": "r²SCAN+rVV10", "program": "dft", "energy_above_hull_meV_per_atom": 109, "magnetic_order": "none"}, "notes_on_the_results": {"notes": ["Without the coupling, neither edge is a threefold level that lies clear of the other bands, so no split-off energy is given."]}, "run_times": {"this_property": ["r²SCAN single point, 2 runs (14 atoms): 12 s (24 k-points) and 22 s (120 k-points) on 4 vCPUs (Intel Xeon).", "r²SCAN single point with band energies (14 atoms, 24 k-points, bands at 53 k-points): 9 s on 16 vCPUs (Intel Xeon).", "r²SCAN single point with band energies (14 atoms, 24 k-points, bands at 8 k-points): 12 s on 4 vCPUs (Intel Xeon).", "r²SCAN+SOC single point with band energies (14 atoms, 24 k-points, with a search for the band edges over many further k-points): 21 s on 16 vCPUs (Intel Xeon).", "Together these used 11 vCPU-minutes."]}}